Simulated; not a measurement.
{"material": "amorphous Ba₂Nd₂O₅ on 4H-SiC", "family": "amorphous insulators on GaN and silicon carbide", "design": {"channel": "4H-SiC", "host": "Nd", "guest": "Ba", "share": 0.5, "nitrogen": 0}, "what": "one periodic stack of amorphous Ba₂Nd₂O₅ and 4H-SiC(0001), with two interfaces", "formula": "Ba18Nd18C120H24O57Si120", "method": "Quenched from the melt with the learned potential PET-MAD, and partly relaxed in r²SCAN (our DFT code) with the channel's inner planes held. The barriers use this stack's line-up, HSE06 edges for the channel, and dielectric-dependent PBE0 edges for the vibrating glass. The channel is two mirrored halves, whose backs are capped with hydrogen and face each other across a gap.", "check_against_measurements": {"summary": "Barriers for holes were compared with 18 photoemission values from three groups, mostly of simple oxides on GaN. A change of insulator within one group's values was 0.63 eV off, against 1.03 eV for predicting no change, but among the metal oxides alone it was hardly better than predicting no change. Barriers for electrons failed the same check (1.6 eV off, no better than no change), and oxynitrides, the interface's own dipole and the other properties are unchecked.", "properties": {"barrier for holes": {"bar": "missed, with an error in a change of 0.63 eV, where 0.5 was allowed and predicting no change gives 1.03", "least_change_taken_as_resolved": "0.65 eV"}}, "failed": {"barrier for electrons": "an error in a change of 1.63 eV, against a bar of 0.50 and 1.60 for predicting no change"}}, "known_limit": "Against 12 measured cases on GaN and SiC, ten of this method's conduction edges were within about 0.8 eV, as often high as low. MgO's was about 3 eV too low, and that of an oxide of Al and Ti 1.5 eV too high. So a change in the barrier for electrons between insulators was no better than predicting none. Where our DFT code holds a lanthanide's 4f shell in the core, it uses pslibrary's PAW files with an added f projector. That projector was set by agreement with VASP, so a repeat in VASP isn't wholly independent.", "caveats": ["The learned potential treated Nd as La. DFT has Nd with its 4f shell in the core, so the edges leave out any 4f levels.", "By our own rule, a cell is partly crystallised if its cations' strongest Bragg peak is over half a perfect crystal's. Glassy ones have 0.15 to 0.4 of it, and some lie between.", "The hybrid's gaps of these glasses can miss those of real films by about 2 eV either way. Silica's is 9.9 eV against a measured 8.9 (Afanas'ev and Stesmans, 2000), and MgO's barriers on GaN are 2.3 eV for holes and 0.1 for electrons, against a measured 1.2 and 2.8 (Supardan and colleagues, 2019)."], "quench_ps": 13.8, "partly_crystallised": false, "strongest_bragg_peak_of_the_cations": 0.321, "barriers_ev": {"electrons": -0.186, "holes": 1.181}, "r2scan_gap_at_one_k_point_ev": 1.762, "largest_force_left_ev_angstrom": 0.16, "structure_from_learned_potential": {"lattice_angstrom": [[9.228, 5.328, 0.0], [-9.228, 5.328, 0.0], [0.0, 0.0, 49.788]], "sites_fractional": [["Si", 0.0004, 0.5021, 0.5428], ["Si", 0.1685, 0.8384, 0.5526], ["Si", 0.9965, 0.9959, 0.5532], ["Si", 0.1677, 0.3412, 0.5531], ["Si", 0.3388, 0.6701, 0.5505], ["Si", 0.3354, 0.1703, 0.5529], ["Si", 0.4963, 0.5022, 0.5509], ["Si", 0.6675, 0.8337, 0.5402], ["Si", 0.5029, 0.0048, 0.5507], ["Si", 0.6673, 0.3327, 0.5524], ["Si", 0.8332, 0.6685, 0.5522], ["Si", 0.8293, 0.164, 0.5515], ["C", 0.1694, 0.6703, 0.5386], ["C", 0.334, 0.0022, 0.5386], ["C", 0.1646, 0.1687, 0.5404], ["C", 0.3315, 0.5017, 0.5375], ["C", 0.5011, 0.8367, 0.5365], ["C", 0.5017, 0.3361, 0.5389], ["C", 0.6673, 0.6656, 0.5373], ["C", 0.8354, 0.0017, 0.5373], ["C", 0.6681, 0.1692, 0.5378], ["C", 0.8325, 0.502, 0.5382], ["C", 0.9999, 0.833, 0.5388], ["C", 0.998, 0.3326, 0.5384], ["Si", 0.1676, 0.6681, 0.4996], ["Si", 0.3332, 0.0013, 0.5006], ["Si", 0.1669, 0.1671, 0.5014], ["Si", 0.3325, 0.4992, 0.5], ["Si", 0.4993, 0.834, 0.4986], ["Si", 0.4994, 0.3327, 0.5007], ["Si", 0.6669, 0.6654, 0.499], ["Si", 0.835, 0.0014, 0.4991], ["Si", 0.6664, 0.1674, 0.5002], ["Si", 0.8323, 0.5002, 0.4995], ["Si", 0.0006, 0.8339, 0.5007], ["Si", 0.9997, 0.3324, 0.4996], ["C", 0.1667, 0.5, 0.4873], ["C", 0.3333, 0.8333, 0.4873], ["C", 0.1667, 1.0, 0.4873], ["C", 0.3333, 0.3333, 0.4873], ["C", 0.5, 0.6667, 0.4873], ["C", 0.5, 0.1667, 0.4873], ["C", 0.6667, 0.5, 0.4873], ["C", 0.8333, 0.8333, 0.4873], ["C", 0.6667, 1.0, 0.4873], ["C", 0.8333, 0.3333, 0.4873], ["C", 0.0, 0.6667, 0.4873], ["C", 0.0, 0.1667, 0.4873], ["Si", 0.1667, 0.5, 0.4493], ["Si", 0.3333, 0.8333, 0.4493], ["Si", 0.1667, 1.0, 0.4493], ["Si", 0.3333, 0.3333, 0.4493], ["Si", 0.5, 0.6667, 0.4493], ["Si", 0.5, 0.1667, 0.4493], ["Si", 0.6667, 0.5, 0.4493], ["Si", 0.8333, 0.8333, 0.4493], ["Si", 0.6667, 1.0, 0.4493], ["Si", 0.8333, 0.3333, 0.4493], ["Si", 0.0, 0.6667, 0.4493], ["Si", 0.0, 0.1667, 0.4493], ["C", 0.1667, 0.6667, 0.4366], ["C", 0.3333, 0.0, 0.4366], ["C", 0.1667, 0.1667, 0.4366], ["C", 0.3333, 0.5, 0.4366], ["C", 0.5, 0.8333, 0.4366], ["C", 0.5, 0.3333, 0.4366], ["C", 0.6667, 0.6667, 0.4366], ["C", 0.8333, 0.0, 0.4366], ["C", 0.6667, 0.1667, 0.4366], ["C", 0.8333, 0.5, 0.4366], ["C", 0.0, 0.8333, 0.4366], ["C", 0.0, 0.3333, 0.4366], ["Si", 0.1667, 0.6667, 0.3987], ["Si", 0.3333, 0.0, 0.3987], ["Si", 0.1667, 0.1667, 0.3987], ["Si", 0.3333, 0.5, 0.3987], ["Si", 0.5, 0.8333, 0.3987], ["Si", 0.5, 0.3333, 0.3987], ["Si", 0.6667, 0.6667, 0.3987], ["Si", 0.8333, 0.0, 0.3987], ["Si", 0.6667, 0.1667, 0.3987], ["Si", 0.8333, 0.5, 0.3987], ["Si", 0.0, 0.8333, 0.3987], ["Si", 0.0, 0.3333, 0.3987], ["C", 1.0, 0.5, 0.3862], ["C", 0.1667, 0.8333, 0.3862], ["C", 0.0, 0.0, 0.3862], ["C", 0.1667, 0.3333, 0.3862], ["C", 0.3333, 0.6667, 0.3862], ["C", 0.3333, 0.1667, 0.3862], ["C", 0.5, 0.5, 0.3862], ["C", 0.6667, 0.8333, 0.3862], ["C", 0.5, 1.0, 0.3862], ["C", 0.6667, 0.3333, 0.3862], ["C", 0.8333, 0.6667, 0.3862], ["C", 0.8333, 0.1667, 0.3862], ["Si", 1.0, 0.5, 0.3481], ["Si", 0.1667, 0.8333, 0.3481], ["Si", 0.0, 0.0, 0.3481], ["Si", 0.1667, 0.3333, 0.3481], ["Si", 0.3333, 0.6667, 0.3481], ["Si", 0.3333, 0.1667, 0.3481], ["Si", 0.5, 0.5, 0.3481], ["Si", 0.6667, 0.8333, 0.3481], ["Si", 0.5, 1.0, 0.3481], ["Si", 0.6667, 0.3333, 0.3481], ["Si", 0.8333, 0.6667, 0.3481], ["Si", 0.8333, 0.1667, 0.3481], ["C", 0.1667, 0.6667, 0.3355], ["C", 0.3333, 0.0, 0.3355], ["C", 0.1667, 0.1667, 0.3355], ["C", 0.3333, 0.5, 0.3355], ["C", 0.5, 0.8333, 0.3355], ["C", 0.5, 0.3333, 0.3355], ["C", 0.6667, 0.6667, 0.3355], ["C", 0.8333, 0.0, 0.3355], ["C", 0.6667, 0.1667, 0.3355], ["C", 0.8333, 0.5, 0.3355], ["C", 0.0, 0.8333, 0.3355], ["C", 0.0, 0.3333, 0.3355], ["H", 0.1667, 0.6667, 0.314], ["H", 0.3333, 0.0, 0.314], ["H", 0.1667, 0.1667, 0.314], ["H", 0.3333, 0.5, 0.314], ["H", 0.5, 0.8333, 0.314], ["H", 0.5, 0.3333, 0.314], ["H", 0.6667, 0.6667, 0.314], ["H", 0.8333, 0.0, 0.314], ["H", 0.6667, 0.1667, 0.314], ["H", 0.8333, 0.5, 0.314], ["H", 0.0, 0.8333, 0.314], ["H", 0.0, 0.3333, 0.314], ["Si", 0.0035, 0.5009, 0.9991], ["Si", 0.166, 0.8354, 0.998], ["Si", 0.9984, 0.999, 0.9982], ["Si", 0.1601, 0.3238, 0.0004], ["Si", 0.3344, 0.6724, 0.0003], ["Si", 0.334, 0.1677, 0.9985], ["Si", 0.4963, 0.5025, 0.9967], ["Si", 0.6635, 0.8387, 0.9995], ["Si", 0.5015, 0.0036, 0.0008], ["Si", 0.6747, 0.3372, 0.9982], ["Si", 0.8318, 0.6682, 0.9992], ["Si", 0.8342, 0.1675, 0.0117], ["C", 0.166, 0.669, 0.0122], ["C", 0.3329, 0.001, 0.012], ["C", 0.1655, 0.1626, 0.0126], ["C", 0.3287, 0.4981, 0.0113], ["C", 0.4997, 0.8367, 0.0135], ["C", 0.5037, 0.3367, 0.0103], ["C", 0.6634, 0.6687, 0.0112], ["C", 0.8347, 0.9998, 0.0134], ["C", 0.6674, 0.1697, 0.0139], ["C", 0.8368, 0.5025, 0.0119], ["C", 0.9995, 0.8347, 0.0117], ["C", 0.0013, 0.3357, 0.0139], ["Si", 0.1663, 0.6677, 0.0502], ["Si", 0.3323, 0.9996, 0.0501], ["Si", 0.1671, 0.1655, 0.0503], ["Si", 0.3332, 0.4996, 0.0498], ["Si", 0.4994, 0.8332, 0.0508], ["Si", 0.5009, 0.3348, 0.0493], ["Si", 0.6652, 0.6662, 0.0497], ["Si", 0.8338, 0.9982, 0.0517], ["Si", 0.6653, 0.1674, 0.0519], ["Si", 0.8339, 0.5011, 0.05], ["Si", 0.0006, 0.8338, 0.0499], ["Si", 0.0017, 0.3355, 0.052], ["C", 0.1667, 0.5, 0.0631], ["C", 0.3333, 0.8333, 0.0631], ["C", 0.1667, 1.0, 0.0631], ["C", 0.3333, 0.3333, 0.0631], ["C", 0.5, 0.6667, 0.0631], ["C", 0.5, 0.1667, 0.0631], ["C", 0.6667, 0.5, 0.0631], ["C", 0.8333, 0.8333, 0.0631], ["C", 0.6667, 1.0, 0.0631], ["C", 0.8333, 0.3333, 0.0631], ["C", 0.0, 0.6667, 0.0631], ["C", 0.0, 0.1667, 0.0631], ["Si", 0.1667, 0.5, 0.1011], ["Si", 0.3333, 0.8333, 0.1011], ["Si", 0.1667, 1.0, 0.1011], ["Si", 0.3333, 0.3333, 0.1011], ["Si", 0.5, 0.6667, 0.1011], ["Si", 0.5, 0.1667, 0.1011], ["Si", 0.6667, 0.5, 0.1011], ["Si", 0.8333, 0.8333, 0.1011], ["Si", 0.6667, 1.0, 0.1011], ["Si", 0.8333, 0.3333, 0.1011], ["Si", 0.0, 0.6667, 0.1011], ["Si", 0.0, 0.1667, 0.1011], ["C", 0.1667, 0.6667, 0.1138], ["C", 0.3333, 0.0, 0.1138], ["C", 0.1667, 0.1667, 0.1138], ["C", 0.3333, 0.5, 0.1138], ["C", 0.5, 0.8333, 0.1138], ["C", 0.5, 0.3333, 0.1138], ["C", 0.6667, 0.6667, 0.1138], ["C", 0.8333, 0.0, 0.1138], ["C", 0.6667, 0.1667, 0.1138], ["C", 0.8333, 0.5, 0.1138], ["C", 0.0, 0.8333, 0.1138], ["C", 0.0, 0.3333, 0.1138], ["Si", 0.1667, 0.6667, 0.1517], ["Si", 0.3333, 0.0, 0.1517], ["Si", 0.1667, 0.1667, 0.1517], ["Si", 0.3333, 0.5, 0.1517], ["Si", 0.5, 0.8333, 0.1517], ["Si", 0.5, 0.3333, 0.1517], ["Si", 0.6667, 0.6667, 0.1517], ["Si", 0.8333, 0.0, 0.1517], ["Si", 0.6667, 0.1667, 0.1517], ["Si", 0.8333, 0.5, 0.1517], ["Si", 0.0, 0.8333, 0.1517], ["Si", 0.0, 0.3333, 0.1517], ["C", 1.0, 0.5, 0.1642], ["C", 0.1667, 0.8333, 0.1642], ["C", 0.0, 0.0, 0.1642], ["C", 0.1667, 0.3333, 0.1642], ["C", 0.3333, 0.6667, 0.1642], ["C", 0.3333, 0.1667, 0.1642], ["C", 0.5, 0.5, 0.1642], ["C", 0.6667, 0.8333, 0.1642], ["C", 0.5, 1.0, 0.1642], ["C", 0.6667, 0.3333, 0.1642], ["C", 0.8333, 0.6667, 0.1642], ["C", 0.8333, 0.1667, 0.1642], ["Si", 1.0, 0.5, 0.2023], ["Si", 0.1667, 0.8333, 0.2023], ["Si", 0.0, 0.0, 0.2023], ["Si", 0.1667, 0.3333, 0.2023], ["Si", 0.3333, 0.6667, 0.2023], ["Si", 0.3333, 0.1667, 0.2023], ["Si", 0.5, 0.5, 0.2023], ["Si", 0.6667, 0.8333, 0.2023], ["Si", 0.5, 1.0, 0.2023], ["Si", 0.6667, 0.3333, 0.2023], ["Si", 0.8333, 0.6667, 0.2023], ["Si", 0.8333, 0.1667, 0.2023], ["C", 0.1667, 0.6667, 0.215], ["C", 0.3333, 0.0, 0.215], ["C", 0.1667, 0.1667, 0.215], ["C", 0.3333, 0.5, 0.215], ["C", 0.5, 0.8333, 0.215], ["C", 0.5, 0.3333, 0.215], ["C", 0.6667, 0.6667, 0.215], ["C", 0.8333, 0.0, 0.215], ["C", 0.6667, 0.1667, 0.215], ["C", 0.8333, 0.5, 0.215], ["C", 0.0, 0.8333, 0.215], ["C", 0.0, 0.3333, 0.215], ["H", 0.1667, 0.6667, 0.2364], ["H", 0.3333, 0.0, 0.2364], ["H", 0.1667, 0.1667, 0.2364], ["H", 0.3333, 0.5, 0.2364], ["H", 0.5, 0.8333, 0.2364], ["H", 0.5, 0.3333, 0.2364], ["H", 0.6667, 0.6667, 0.2364], ["H", 0.8333, 0.0, 0.2364], ["H", 0.6667, 0.1667, 0.2364], ["H", 0.8333, 0.5, 0.2364], ["H", 0.0, 0.8333, 0.2364], ["H", 0.0, 0.3333, 0.2364], ["O", 0.9095, 0.6688, 0.725], ["O", 0.1852, 0.0428, 0.7623], ["Ba", 0.4523, 0.7999, 0.7444], ["O", 0.5243, 0.0272, 0.9687], ["O", 0.0305, 0.863, 0.9071], ["Ba", 0.654, 0.8862, 0.6045], ["O", 0.3431, 0.6899, 0.9679], ["O", 0.5016, 0.5855, 0.6393], ["O", 0.2839, 0.8012, 0.7845], ["O", 0.8845, 0.0302, 0.7998], ["Nd", 0.6146, 0.1447, 0.879], ["O", 0.4594, 0.2349, 0.6458], ["O", 0.7544, 0.1434, 0.6549], ["O", 0.3436, 0.1739, 0.5854], ["O", 0.4416, 0.9973, 0.8504], ["Nd", 0.9531, 0.205, 0.686], ["Ba", 0.1443, 0.1646, 0.6178], ["Ba", 0.5245, 0.8016, 0.8592], ["Nd", 0.5883, 0.4489, 0.6165], ["O", 0.9272, 0.5844, 0.7859], ["O", 0.1536, 0.9356, 0.6454], ["O", 0.1631, 0.3655, 0.5851], ["O", 0.1661, 0.8366, 0.9649], ["O", 0.5664, 0.6313, 0.7556], ["Nd", 0.2951, 0.582, 0.6215], ["O", 0.7137, 0.7205, 0.8439], ["Ba", 0.9696, 0.0632, 0.7506], ["O", 0.2335, 0.6741, 0.8574], ["O", 0.6827, 0.3392, 0.5845], ["O", 0.8563, 0.3818, 0.8674], ["O", 0.5141, 0.001, 0.5827], ["Nd", 0.3876, 0.877, 0.9361], ["Ba", 0.3641, 0.4417, 0.6812], ["O", 0.3265, 0.1664, 0.9659], ["O", 0.7652, 0.0484, 0.8533], ["O", 0.4396, 0.6905, 0.6995], ["Ba", 0.6851, 0.5947, 0.7946], ["Nd", 0.093, 0.4357, 0.8729], ["O", 0.4455, 0.8528, 0.6362], ["Nd", 0.9113, 0.9513, 0.8383], ["Ba", 0.8904, 0.3405, 0.6181], ["Ba", 0.3833, 0.3456, 0.7497], ["O", 0.4962, 0.5234, 0.5825], ["O", 0.5626, 0.3304, 0.8761], ["O", 0.0168, 0.4868, 0.9666], ["Nd", 0.5681, 0.9145, 0.6772], ["Ba", 0.2707, 0.0471, 0.694], ["Nd", 0.0979, 0.797, 0.7546], ["O", 0.0751, 0.4092, 0.8266], ["Nd", 0.6572, 0.3, 0.6769], ["Nd", 0.1575, 0.0786, 0.9315], ["O", 0.1257, 0.2941, 0.9684], ["O", 0.127, 0.3464, 0.6516], ["O", 0.7639, 0.5671, 0.9111], ["O", 0.0978, 0.609, 0.6316], ["Ba", 0.7719, 0.4124, 0.745], ["O", 0.3622, 0.6974, 0.5819], ["O", 0.5551, 0.3866, 0.7099], ["Ba", 0.5343, 0.342, 0.9321], ["O", 0.3552, 0.0452, 0.9093], ["O", 0.6984, 0.3269, 0.9662], ["O", 0.1712, 0.8393, 0.5851], ["O", 0.8173, 0.655, 0.5843], ["O", 0.4809, 0.5045, 0.9638], ["O", 0.2339, 0.8149, 0.7196], ["O", 0.6706, 0.8722, 0.968], ["O", 0.1552, 0.3003, 0.9076], ["Nd", 0.243, 0.4815, 0.9411], ["O", 0.5996, 0.9603, 0.9099], ["Ba", 0.7497, 0.785, 0.9308], ["Nd", 0.375, 0.0111, 0.6182], ["O", 0.5162, 0.0717, 0.6964], ["O", 0.8865, 0.3644, 0.7031], ["O", 0.8286, 0.1469, 0.5833], ["O", 0.7916, 0.5142, 0.6459], ["Nd", 0.9804, 0.6386, 0.9358], ["O", 0.9717, 0.9757, 0.5851], ["O", 0.0925, 0.8651, 0.8361], ["O", 0.787, 0.9712, 0.7065], ["Nd", 0.9906, 0.7355, 0.6203], ["O", 0.151, 0.2276, 0.7128], ["O", 0.8308, 0.6668, 0.9667], ["Ba", 0.6997, 0.6896, 0.709], ["Nd", 0.2109, 0.8698, 0.8752], ["Ba", 0.825, 0.2282, 0.8157], ["O", 0.9807, 0.9955, 0.9655], ["Ba", 0.3547, 0.0706, 0.8048], ["O", 0.5535, 0.3202, 0.7841], ["Nd", 0.751, 0.532, 0.8677], ["Ba", 0.0704, 0.6225, 0.6859], ["O", 0.1793, 0.6326, 0.9133], ["Nd", 0.1203, 0.6456, 0.8148], ["Ba", 0.7921, 0.1476, 0.9495]]}, "structure_after_r2scan": {"lattice_angstrom": [[9.228, 5.328, 0.0], [-9.228, 5.328, 0.0], [0.0, 0.0, 49.788]], "sites_fractional": [["Si", 0.0, 0.5002, 0.5433], ["Si", 0.1655, 0.8345, 0.5525], ["Si", 0.996, 0.9946, 0.5529], ["Si", 0.1673, 0.3374, 0.5532], ["Si", 0.3377, 0.6677, 0.5503], ["Si", 0.3369, 0.1683, 0.5533], ["Si", 0.4965, 0.5001, 0.5516], ["Si", 0.6669, 0.8322, 0.5408], ["Si", 0.5028, 0.003, 0.5512], ["Si", 0.6699, 0.3319, 0.5518], ["Si", 0.8334, 0.6672, 0.552], ["Si", 0.8286, 0.1622, 0.5507], ["C", 0.1686, 0.6685, 0.5384], ["C", 0.3331, 0.9995, 0.5391], ["C", 0.1656, 0.1668, 0.5405], ["C", 0.3316, 0.4993, 0.5378], ["C", 0.5008, 0.8353, 0.5367], ["C", 0.5024, 0.3347, 0.539], ["C", 0.6666, 0.6645, 0.5376], ["C", 0.8347, 0.9998, 0.537], ["C", 0.6669, 0.1669, 0.5374], ["C", 0.8333, 0.5015, 0.5377], ["C", 0.9996, 0.832, 0.5387], ["C", 0.9985, 0.3312, 0.5384], ["Si", 0.1671, 0.6673, 0.4996], ["Si", 0.3331, 0.0008, 0.5009], ["Si", 0.1674, 0.1667, 0.5016], ["Si", 0.3326, 0.4986, 0.5003], ["Si", 0.4996, 0.8338, 0.4988], ["Si", 0.4994, 0.3325, 0.501], ["Si", 0.6668, 0.6653, 0.4992], ["Si", 0.8343, 0.0006, 0.499], ["Si", 0.6659, 0.1667, 0.5001], ["Si", 0.8329, 0.5003, 0.4995], ["Si", 0.0006, 0.8337, 0.5008], ["Si", 0.9996, 0.3324, 0.4996], ["C", 0.1667, 0.5, 0.4873], ["C", 0.3333, 0.8333, 0.4873], ["C", 0.1667, 1.0, 0.4873], ["C", 0.3333, 0.3333, 0.4873], ["C", 0.5, 0.6667, 0.4873], ["C", 0.5, 0.1667, 0.4873], ["C", 0.6667, 0.5, 0.4873], ["C", 0.8333, 0.8333, 0.4873], ["C", 0.6667, 1.0, 0.4873], ["C", 0.8333, 0.3333, 0.4873], ["C", 0.0, 0.6667, 0.4873], ["C", 0.0, 0.1667, 0.4873], ["Si", 0.1667, 0.5, 0.4493], ["Si", 0.3333, 0.8333, 0.4493], ["Si", 0.1667, 1.0, 0.4493], ["Si", 0.3333, 0.3333, 0.4493], ["Si", 0.5, 0.6667, 0.4493], ["Si", 0.5, 0.1667, 0.4493], ["Si", 0.6667, 0.5, 0.4493], ["Si", 0.8333, 0.8333, 0.4493], ["Si", 0.6667, 1.0, 0.4493], ["Si", 0.8333, 0.3333, 0.4493], ["Si", 0.0, 0.6667, 0.4493], ["Si", 0.0, 0.1667, 0.4493], ["C", 0.1667, 0.6667, 0.4366], ["C", 0.3333, 0.0, 0.4366], ["C", 0.1667, 0.1667, 0.4366], ["C", 0.3333, 0.5, 0.4366], ["C", 0.5, 0.8333, 0.4366], ["C", 0.5, 0.3333, 0.4366], ["C", 0.6667, 0.6667, 0.4366], ["C", 0.8333, 0.0, 0.4366], ["C", 0.6667, 0.1667, 0.4366], ["C", 0.8333, 0.5, 0.4366], ["C", 0.0, 0.8333, 0.4366], ["C", 0.0, 0.3333, 0.4366], ["Si", 0.1667, 0.6667, 0.3987], ["Si", 0.3333, 0.0, 0.3987], ["Si", 0.1667, 0.1667, 0.3987], ["Si", 0.3333, 0.5, 0.3987], ["Si", 0.5, 0.8333, 0.3987], ["Si", 0.5, 0.3333, 0.3987], ["Si", 0.6667, 0.6667, 0.3987], ["Si", 0.8333, 0.0, 0.3987], ["Si", 0.6667, 0.1667, 0.3987], ["Si", 0.8333, 0.5, 0.3987], ["Si", 0.0, 0.8333, 0.3987], ["Si", 0.0, 0.3333, 0.3987], ["C", 1.0, 0.5, 0.3862], ["C", 0.1667, 0.8333, 0.3862], ["C", 0.0, 0.0, 0.3862], ["C", 0.1667, 0.3333, 0.3862], ["C", 0.3333, 0.6667, 0.3862], ["C", 0.3333, 0.1667, 0.3862], ["C", 0.5, 0.5, 0.3862], ["C", 0.6667, 0.8333, 0.3862], ["C", 0.5, 1.0, 0.3862], ["C", 0.6667, 0.3333, 0.3862], ["C", 0.8333, 0.6667, 0.3862], ["C", 0.8333, 0.1667, 0.3862], ["Si", 1.0, 0.5, 0.3481], ["Si", 0.1667, 0.8333, 0.3481], ["Si", 0.0, 0.0, 0.3481], ["Si", 0.1667, 0.3333, 0.3481], ["Si", 0.3333, 0.6667, 0.3481], ["Si", 0.3333, 0.1667, 0.3481], ["Si", 0.5, 0.5, 0.3481], ["Si", 0.6667, 0.8333, 0.3481], ["Si", 0.5, 1.0, 0.3481], ["Si", 0.6667, 0.3333, 0.3481], ["Si", 0.8333, 0.6667, 0.3481], ["Si", 0.8333, 0.1667, 0.3481], ["C", 0.1667, 0.6667, 0.3355], ["C", 0.3333, 0.0, 0.3355], ["C", 0.1667, 0.1667, 0.3355], ["C", 0.3333, 0.5, 0.3355], ["C", 0.5, 0.8333, 0.3355], ["C", 0.5, 0.3333, 0.3355], ["C", 0.6667, 0.6667, 0.3355], ["C", 0.8333, 0.0, 0.3355], ["C", 0.6667, 0.1667, 0.3355], ["C", 0.8333, 0.5, 0.3355], ["C", 0.0, 0.8333, 0.3355], ["C", 0.0, 0.3333, 0.3355], ["H", 0.1667, 0.6667, 0.314], ["H", 0.3333, 0.0, 0.314], ["H", 0.1667, 0.1667, 0.314], ["H", 0.3333, 0.5, 0.314], ["H", 0.5, 0.8333, 0.314], ["H", 0.5, 0.3333, 0.314], ["H", 0.6667, 0.6667, 0.314], ["H", 0.8333, 0.0, 0.314], ["H", 0.6667, 0.1667, 0.314], ["H", 0.8333, 0.5, 0.314], ["H", 0.0, 0.8333, 0.314], ["H", 0.0, 0.3333, 0.314], ["Si", 0.004, 0.5012, 0.9991], ["Si", 0.1662, 0.8345, 0.9986], ["Si", 0.9999, 0.9991, 0.9979], ["Si", 0.1606, 0.3232, 0.0005], ["Si", 0.3353, 0.6723, 0.0004], ["Si", 0.334, 0.1664, 0.9983], ["Si", 0.4941, 0.502, 0.9967], ["Si", 0.6637, 0.8373, 0.9994], ["Si", 0.501, 0.002, 0.0011], ["Si", 0.675, 0.3364, 0.9983], ["Si", 0.8306, 0.6673, 0.9992], ["Si", 0.8346, 0.1675, 0.0107], ["C", 0.1667, 0.6686, 0.0124], ["C", 0.333, 0.0006, 0.0121], ["C", 0.1665, 0.1623, 0.0125], ["C", 0.3285, 0.4981, 0.0116], ["C", 0.5004, 0.8358, 0.0136], ["C", 0.5032, 0.3362, 0.01], ["C", 0.6629, 0.6676, 0.0112], ["C", 0.8352, 0.0001, 0.0129], ["C", 0.6675, 0.1688, 0.0139], ["C", 0.8369, 0.5024, 0.0119], ["C", 0.9991, 0.834, 0.0116], ["C", 0.001, 0.3353, 0.0138], ["Si", 0.1662, 0.6674, 0.0501], ["Si", 0.3323, 0.9994, 0.0501], ["Si", 0.1672, 0.1651, 0.0502], ["Si", 0.333, 0.4994, 0.0498], ["Si", 0.4993, 0.8328, 0.0508], ["Si", 0.5008, 0.3347, 0.0491], ["Si", 0.6649, 0.6659, 0.0496], ["Si", 0.8339, 0.9985, 0.0515], ["Si", 0.6656, 0.1671, 0.0519], ["Si", 0.834, 0.5011, 0.0499], ["Si", 0.0005, 0.8337, 0.0497], ["Si", 0.0013, 0.3352, 0.0519], ["C", 0.1667, 0.5, 0.0631], ["C", 0.3333, 0.8333, 0.0631], ["C", 0.1667, 1.0, 0.0631], ["C", 0.3333, 0.3333, 0.0631], ["C", 0.5, 0.6667, 0.0631], ["C", 0.5, 0.1667, 0.0631], ["C", 0.6667, 0.5, 0.0631], ["C", 0.8333, 0.8333, 0.0631], ["C", 0.6667, 1.0, 0.0631], ["C", 0.8333, 0.3333, 0.0631], ["C", 0.0, 0.6667, 0.0631], ["C", 0.0, 0.1667, 0.0631], ["Si", 0.1667, 0.5, 0.1011], ["Si", 0.3333, 0.8333, 0.1011], ["Si", 0.1667, 1.0, 0.1011], ["Si", 0.3333, 0.3333, 0.1011], ["Si", 0.5, 0.6667, 0.1011], ["Si", 0.5, 0.1667, 0.1011], ["Si", 0.6667, 0.5, 0.1011], ["Si", 0.8333, 0.8333, 0.1011], ["Si", 0.6667, 1.0, 0.1011], ["Si", 0.8333, 0.3333, 0.1011], ["Si", 0.0, 0.6667, 0.1011], ["Si", 0.0, 0.1667, 0.1011], ["C", 0.1667, 0.6667, 0.1138], ["C", 0.3333, 0.0, 0.1138], ["C", 0.1667, 0.1667, 0.1138], ["C", 0.3333, 0.5, 0.1138], ["C", 0.5, 0.8333, 0.1138], ["C", 0.5, 0.3333, 0.1138], ["C", 0.6667, 0.6667, 0.1138], ["C", 0.8333, 0.0, 0.1138], ["C", 0.6667, 0.1667, 0.1138], ["C", 0.8333, 0.5, 0.1138], ["C", 0.0, 0.8333, 0.1138], ["C", 0.0, 0.3333, 0.1138], ["Si", 0.1667, 0.6667, 0.1517], ["Si", 0.3333, 0.0, 0.1517], ["Si", 0.1667, 0.1667, 0.1517], ["Si", 0.3333, 0.5, 0.1517], ["Si", 0.5, 0.8333, 0.1517], ["Si", 0.5, 0.3333, 0.1517], ["Si", 0.6667, 0.6667, 0.1517], ["Si", 0.8333, 0.0, 0.1517], ["Si", 0.6667, 0.1667, 0.1517], ["Si", 0.8333, 0.5, 0.1517], ["Si", 0.0, 0.8333, 0.1517], ["Si", 0.0, 0.3333, 0.1517], ["C", 1.0, 0.5, 0.1642], ["C", 0.1667, 0.8333, 0.1642], ["C", 0.0, 0.0, 0.1642], ["C", 0.1667, 0.3333, 0.1642], ["C", 0.3333, 0.6667, 0.1642], ["C", 0.3333, 0.1667, 0.1642], ["C", 0.5, 0.5, 0.1642], ["C", 0.6667, 0.8333, 0.1642], ["C", 0.5, 1.0, 0.1642], ["C", 0.6667, 0.3333, 0.1642], ["C", 0.8333, 0.6667, 0.1642], ["C", 0.8333, 0.1667, 0.1642], ["Si", 1.0, 0.5, 0.2023], ["Si", 0.1667, 0.8333, 0.2023], ["Si", 0.0, 0.0, 0.2023], ["Si", 0.1667, 0.3333, 0.2023], ["Si", 0.3333, 0.6667, 0.2023], ["Si", 0.3333, 0.1667, 0.2023], ["Si", 0.5, 0.5, 0.2023], ["Si", 0.6667, 0.8333, 0.2023], ["Si", 0.5, 1.0, 0.2023], ["Si", 0.6667, 0.3333, 0.2023], ["Si", 0.8333, 0.6667, 0.2023], ["Si", 0.8333, 0.1667, 0.2023], ["C", 0.1667, 0.6667, 0.215], ["C", 0.3333, 0.0, 0.215], ["C", 0.1667, 0.1667, 0.215], ["C", 0.3333, 0.5, 0.215], ["C", 0.5, 0.8333, 0.215], ["C", 0.5, 0.3333, 0.215], ["C", 0.6667, 0.6667, 0.215], ["C", 0.8333, 0.0, 0.215], ["C", 0.6667, 0.1667, 0.215], ["C", 0.8333, 0.5, 0.215], ["C", 0.0, 0.8333, 0.215], ["C", 0.0, 0.3333, 0.215], ["H", 0.1667, 0.6667, 0.2364], ["H", 0.3333, 0.0, 0.2364], ["H", 0.1667, 0.1667, 0.2364], ["H", 0.3333, 0.5, 0.2364], ["H", 0.5, 0.8333, 0.2364], ["H", 0.5, 0.3333, 0.2364], ["H", 0.6667, 0.6667, 0.2364], ["H", 0.8333, 0.0, 0.2364], ["H", 0.6667, 0.1667, 0.2364], ["H", 0.8333, 0.5, 0.2364], ["H", 0.0, 0.8333, 0.2364], ["H", 0.0, 0.3333, 0.2364], ["O", 0.8814, 0.6251, 0.7273], ["O", 0.1643, 0.9694, 0.7602], ["Ba", 0.4238, 0.721, 0.7439], ["O", 0.5226, 0.0241, 0.9691], ["O", 0.0414, 0.8613, 0.9101], ["Ba", 0.668, 0.8958, 0.605], ["O", 0.3454, 0.6898, 0.9679], ["O", 0.4517, 0.4991, 0.6397], ["O", 0.2604, 0.7408, 0.7861], ["O", 0.8728, 0.9874, 0.7967], ["Nd", 0.5743, 0.1255, 0.8817], ["O", 0.4522, 0.1831, 0.6412], ["O", 0.7397, 0.0728, 0.6512], ["O", 0.3485, 0.171, 0.5859], ["O", 0.4268, 0.9642, 0.8518], ["Nd", 0.9209, 0.1461, 0.6844], ["Ba", 0.1455, 0.1447, 0.618], ["Ba", 0.52, 0.7769, 0.8605], ["Nd", 0.5656, 0.3999, 0.615], ["O", 0.913, 0.5348, 0.7868], ["O", 0.1304, 0.8938, 0.6445], ["O", 0.1611, 0.3552, 0.5855], ["O", 0.1674, 0.8345, 0.9654], ["O", 0.5296, 0.549, 0.7542], ["Nd", 0.2958, 0.5562, 0.6183], ["O", 0.6973, 0.665, 0.8418], ["Ba", 0.9392, 0.9819, 0.7471], ["O", 0.2153, 0.6389, 0.8599], ["O", 0.693, 0.3386, 0.5837], ["O", 0.8334, 0.3401, 0.874], ["O", 0.5133, 0.9974, 0.5832], ["Nd", 0.3797, 0.875, 0.9377], ["Ba", 0.3269, 0.3835, 0.6813], ["O", 0.3283, 0.1631, 0.9656], ["O", 0.7687, 0.9902, 0.8531], ["O", 0.4252, 0.6398, 0.6976], ["Ba", 0.6564, 0.5223, 0.7935], ["Nd", 0.0744, 0.405, 0.8751], ["O", 0.4342, 0.8094, 0.6351], ["Nd", 0.8883, 0.8867, 0.8345], ["Ba", 0.8845, 0.3141, 0.6193], ["Ba", 0.3618, 0.2699, 0.7465], ["O", 0.4967, 0.5158, 0.5835], ["O", 0.5469, 0.324, 0.8783], ["O", 0.021, 0.4909, 0.9665], ["Nd", 0.5476, 0.865, 0.6763], ["Ba", 0.2335, 0.9713, 0.6938], ["Nd", 0.0798, 0.729, 0.7548], ["O", 0.0534, 0.3732, 0.8304], ["Nd", 0.6288, 0.2448, 0.6744], ["Nd", 0.1627, 0.0829, 0.9317], ["O", 0.1263, 0.2934, 0.9688], ["O", 0.0933, 0.3061, 0.6534], ["O", 0.7725, 0.5712, 0.9113], ["O", 0.0938, 0.5798, 0.629], ["Ba", 0.7548, 0.3617, 0.743], ["O", 0.3579, 0.6933, 0.5818], ["O", 0.5411, 0.3293, 0.7073], ["Ba", 0.5401, 0.3537, 0.9336], ["O", 0.3572, 0.0401, 0.9087], ["O", 0.6995, 0.325, 0.9664], ["O", 0.1611, 0.828, 0.5852], ["O", 0.8184, 0.6527, 0.5841], ["O", 0.4722, 0.5033, 0.9639], ["O", 0.2073, 0.7336, 0.7195], ["O", 0.6722, 0.8685, 0.9677], ["O", 0.1572, 0.3005, 0.9091], ["Nd", 0.2317, 0.4826, 0.9428], ["O", 0.5898, 0.9574, 0.911], ["Ba", 0.7597, 0.7928, 0.9302], ["Nd", 0.3532, 0.9602, 0.6175], ["O", 0.4846, 0.0181, 0.6922], ["O", 0.8532, 0.3059, 0.6994], ["O", 0.8272, 0.1426, 0.5823], ["O", 0.7713, 0.4749, 0.6443], ["Nd", 0.984, 0.6471, 0.9374], ["O", 0.9688, 0.9758, 0.5847], ["O", 0.0678, 0.804, 0.8391], ["O", 0.7573, 0.9118, 0.7037], ["Nd", 0.976, 0.6969, 0.6196], ["O", 0.116, 0.157, 0.7112], ["O", 0.8266, 0.6641, 0.9667], ["Ba", 0.674, 0.6257, 0.7046], ["Nd", 0.2006, 0.8353, 0.8772], ["Ba", 0.8157, 0.1743, 0.8175], ["O", 0.9857, 0.9952, 0.965], ["Ba", 0.3395, 0.0107, 0.8027], ["O", 0.5333, 0.2494, 0.7811], ["Nd", 0.751, 0.5094, 0.8694], ["Ba", 0.0558, 0.558, 0.6826], ["O", 0.1843, 0.6483, 0.9152], ["Nd", 0.0994, 0.6051, 0.8176], ["Ba", 0.7785, 0.1373, 0.9488]]}, "definitions": "The barrier for holes is the channel's valence edge less the insulator's, and that for electrons is the insulator's conduction edge less the channel's. By our own rule, the glass's valence edge passes over one filled level for every 20 anions, which in oxides usually puts it 0.2 to 0.7 eV under the highest, and with nitrogen can put it further. Its conduction edge passes over up to as many empty levels that are spread over fewer than ten atoms.", "run_times": ["r²SCAN and HSE06 on the channel's crystal in our DFT code (8 atoms): 8 s on 16 vCPUs (Intel Xeon).", "melt, quench and vibrations of the glass with PET-MAD, 6 runs (90 atoms): 1,084 to 1,585 s each on 4 vCPUs (AMD EPYC).", "r²SCAN relaxation of the glass in our DFT code, 6 runs (90 atoms): 203 to 936 s each on 16 vCPUs (AMD EPYC, Intel Xeon).", "levels of the glass in our DFT code, once with HSE06 and twice with dielectric-dependent PBE0, 6 runs (90 atoms): 260 to 542 s each on 16 vCPUs (AMD EPYC).", "melt and quench of the insulator on the channel with PET-MAD, 10 runs (261 atoms): 776 to 1,365 s each on 16 vCPUs (AMD EPYC, Intel Xeon).", "r²SCAN relaxation of the stack in our DFT code, 10 runs (357 atoms): 245 to 830 s each on 16 vCPUs (AMD EPYC, Intel Xeon)."]}